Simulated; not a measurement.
{"formula": "Ti3InN", "space_group": "Pm-3m", "property": "dilute substitutional solute", "of": {"solute": "Si"}, "method": {"name": "r²SCAN supercell, relaxed in a fixed cell and corrected for its strain", "program": "dft", "known_error": "In pure non-magnetic metals, plain r²SCAN missed 22 measured heats of solution by 0.13 eV on average and up to 0.5, 32 changes of volume by 0.6 Å³ and up to 3.8, with transition metals' the worst, and 18 bindings with a vacancy by 0.07 eV and up to 0.2, and all three heats at saturation were 0.3 to 0.7 eV too high; no compound was checked; no magnet was checked in this functional."}, "notes": ["One atom of Si took the place of one of In or N or Ti in an antiferromagnetic supercell of 60 atoms that repeats every 9.5 Å, and the atoms were relaxed in the fixed cell. Each of four unlike sites was calculated.", "The remaining notes are on the crystal's structure and ground state.", "A real form can lie above another if it is made at high pressure or temperature. DFT can also misrank two forms, as r²SCAN puts rutile above anatase, and hcp Co above bcc."], "caution": "Some of these results are doubtful; see the notes after them.", "values": {"replaces": "In", "heat_of_solution_from_its_element_eV": -0.78, "chemical_potential_of_the_replaced_atom_for_that_heat_from_its_element_eV": -0.47, "heat_of_solution_at_saturation_eV": 1.14, "change_of_volume_Å3_per_solute_atom": -7.8}, "structure": {"cell": {"a": 4.194}, "sites": [["Ti", "3c", 0, 0.5, 0.5], ["In", "1a", 0, 0, 0], ["N", "1b", 0.5, 0.5, 0.5]], "relaxed_in": "r²SCAN", "starting_structure": "a calculated one from the Materials Project"}, "ground_state": {"method": "r²SCAN", "program": "dft", "energy_above_hull_meV_per_atom": 28, "magnetic_order": "antiferromagnetic"}, "notes_on_the_results": {"notes": ["Its heat of solution on In is −0.78 eV, counted from Si (space group Fd-3m), so dissolving it gives off heat. By these energies the host lies above a mixture of other phases, and so can't grow in equilibrium. The conditions that those would set stand in for its growth, with a chemical potential, counted from the element at 0 K, of −0.47 eV for In. The heat would be 0.65 eV on N, 2.66 eV on Ti and 2.80 eV on Ti. At saturation the heat on In is 1.14 eV, with chemical potentials, counted from the elements at 0 K, of −1.92 eV for Si and −0.47 eV for In, in equilibrium with solid Ti₂N from the Materials Project, solid Ti₆In₂N (structure by analogy), solid Ti₂InN from the Materials Project and solid Ti₃SiN from Alexandria. That heat depends on how stable solid Ti₆In₂N and solid Ti₃SiN really are, for which only a predicted structure was used. The higher the heat at saturation, the less dissolves. The host lies 25 meV per atom above its competing phases of other formulas, and is taken as level with them for the chemical potentials, which is a convention: setting them by the host and some of those phases could move a heat by many times that much.", "With the Si on In, relaxing moves the nearest atoms: 12 Ti by 0.01 to 0.17 Å inwards. The Si stays on the site, and as nearest neighbours has 12 Ti at 2.78 to 2.99 Å. By the cell's stress and the host's bulk modulus, each atom of Si would shrink the crystal by 7.8 Å³, or 53% of a mean atom's volume. For the fixed cell's strain, 0.02 eV has been taken off its energy there. The Si has next to no moment.", "On N the Si would change the volume by +23.1 Å³, and has 6 Ti at 2.29 to 2.35 Å. On Ti it would change the volume by −2.3 Å³, and has 2 N at 1.88 to 2.26 Å. On Ti it would change the volume by −2.1 Å³, and has 2 N at 1.88 to 2.50 Å.", "No site between the atoms was calculated. Each cell was relaxed again after the Si had been pushed 0.3 Å off its place, so that no symmetry could hold it. That lowered the cell's energy by 0.23 eV for the lone Si on Ti, and the results above are for that form. A lower form may still have been missed. Zero-point motion and the entropy of vibrations are left out.", "The remaining notes are on the crystal's structure and ground state.", "The crystal lies 28 meV per atom above another structure of this formula, one from OQMD in space group Cmcm.", "DFT often gives a metal weak moments that the real one lacks, so this one's may not be real.", "In its magnetic order, a distortion strains the crystal by up to 2.8% and shifts atoms by up to 0.02 Å, which is averaged out in the structure that is given."]}, "run_times": {"this_property": ["Choice of a supercell: 3 s on 16 vCPUs (AMD EPYC).", "r²SCAN single point (10 atoms, 960 k-points, spin-polarised): 79 s on 16 vCPUs (AMD EPYC).", "r²SCAN single point, 7 runs (spin-polarised): from 74 s (10 atoms, 960 k-points) to 25 min (60 atoms, 160 k-points) on 16 vCPUs (AMD EPYC), summing to 58 min.", "r²SCAN relaxation in a fixed cell, 13 runs (60 atoms, 3×3×3 k-mesh, spin-polarised): from 2.1 min (5 steps) to 15 min (12 steps) on 16 vCPUs (AMD EPYC), summing to 53 min.", "Together these used 30 vCPU-hours.", "Its runs, timed or not, include those on the perfect crystal, but not any shared ones behind its elements' energies and its competing phases."]}}